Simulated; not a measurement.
{"material": "amorphous Si₆₈Mg₃₂ oxynitride with 40% N", "family": "silicate glasses and oxynitrides", "design": {"base": "Si", "second": "Mg", "second_percent": 32, "third": null, "third_percent": 0, "fourth": null, "fourth_percent": 0, "nitrogen": 40}, "nominal_atomic_percent": {"Mg": 13.33, "N": 23.33, "O": 35.0, "Si": 28.33}, "method": "One cell of this glass, which learned potentials quenched from the melt and DFT then relaxed. One cell's values scatter about the glass's. Springs kept the hot anions from pairing. So fast a quench leaves more disorder than a real glass has, and the composition may really crystallise or unmix. VASP then calculated the cells in r²SCAN+rVV10 at one k-point, without spin. A learned potential proposes how the ions follow a strain or a field, and directions in which it slides are pinned. That can leave one cell's modulus a fifth too high. The moduli are Voigt's averages, an upper bound. Neighbours are counted within 1.32 times the cation's usual distance to its three nearest anions, and their means are over the cations. The mean bond length averages each kind of bond's median. The formation energy is from the elements' crystals and molecules, with no correction. The electrons' responses are plain r²SCAN's. The spectrum is of independent electrons on a finer mesh, with the empty bands raised by HSE06's shift. Tauc's line is fitted where α is 30,000 to 200,000 per cm, and no gap is given where it ends well below the cells' lowest transitions. The index is at 633 nm, from ε∞ in a finite field, with that spectrum's dispersion.", "check_against_measurements": {"summary": "Against measurements on dense films and bulk glasses of oxides and oxynitrides, this method's mean error, and its root-mean-square error in a change, were: density 1% low and 5% (45 cases); Young's modulus 18% low and 21% (29 cases); index 1% high and 3% (34 cases); dielectric constant κ 3% low and 37% (76 cases); Tauc gap 13% low and 23% (31 cases, and 1 with no value). Over amorphous materials of all sorts, they were 1% high and 2% for 50 bond lengths, and 1% high and 13% for 53 coordination numbers. No formation energy or thermal conductivity was compared.", "properties": {"density": {"bar": "met", "least_change_taken_as_resolved": "12%"}, "Young's modulus": {"bar": "missed, with an error in a change of 21% (23% among films), against a bar of 11% and 64% for predicting no change", "least_change_taken_as_resolved": "26%"}, "refractive index": {"bar": "missed, with an error in a change of 4.1% among films, against a bar of 3.5% and 19% for predicting no change", "least_change_taken_as_resolved": "7%"}, "dielectric constant κ": {"bar": "missed, with an error in a change of 37% (45% among films), against a bar of 15% and 90% for predicting no change", "least_change_taken_as_resolved": "45%"}, "Tauc gap": {"bar": "missed, with an error in a change of 23%, against a bar of 9% and 39% for predicting no change", "least_change_taken_as_resolved": "26%"}, "mean bond length": {"bar": "missed, with an error in a change of 2.7% among films, against a bar of 2% and 22% for predicting no change", "least_change_taken_as_resolved": "4%"}, "mean coordination number": {"bar": "missed, with an error in a change of 13% (15% among films), against a bar of 10% and 69% for predicting no change", "least_change_taken_as_resolved": "17%"}}}, "atoms_in_the_cell": {"Mg": 13, "N": 22, "O": 34, "Si": 27}, "density_g_per_cm3": 2.824, "youngs_modulus_gpa": 147.944, "mean_coordination": 4.25, "mean_bond_length_angstrom": 1.83, "formation_energy_ev_per_atom": -2.201, "bulk_modulus_gpa": 96.09, "shear_modulus_gpa": 59.492, "failures": [], "structure_from_the_learned_potential": {"cubic_cell_side_angstrom": 10.43, "positions_angstrom": {"Mg": [[8.363, 4.841, 2.48], [3.888, 2.669, 6.701], [0.508, 4.265, 5.183], [6.275, 9.872, 7.411], [7.14, 6.638, 6.439], [8.636, 2.789, 8.093], [5.24, 5.936, 1.438], [6.913, 7.623, 3.926], [0.169, 5.765, 0.221], [3.214, 2.672, 3.743], [5.083, 7.133, 9.11], [5.287, 10.419, 2.924], [2.031, 6.756, 7.28]], "N": [[2.952, 3.742, 2.045], [5.152, 2.697, 0.066], [3.837, 6.269, 3.165], [8.921, 7.034, 7.716], [8.025, 2.046, 0.594], [5.8, 0.103, 0.824], [1.845, 0.137, 8.194], [3.71, 6.28, 6.16], [3.671, 8.31, 7.896], [8.492, 7.027, 2.531], [0.782, 5.34, 8.706], [1.745, 2.974, 7.139], [10.251, 2.743, 9.312], [8.625, 7.42, 5.091], [2.467, 3.309, 9.828], [6.938, 8.687, 9.027], [3.458, 8.749, 5.02], [7.068, 0.809, 3.028], [4.296, 0.43, 6.735], [7.938, 9.403, 1.073], [10.152, 0.835, 7.148], [4.473, 3.838, 4.906]], "O": [[3.182, 1.231, 1.043], [5.877, 8.178, 6.17], [0.428, 8.66, 6.812], [9.0, 7.206, 10.367], [9.233, 4.297, 6.974], [6.587, 3.756, 6.522], [4.393, 5.412, 10.155], [0.511, 6.072, 6.226], [9.711, 9.288, 9.059], [1.224, 2.564, 4.02], [9.531, 4.278, 1.008], [7.14, 3.767, 9.12], [7.204, 3.401, 3.977], [0.688, 2.112, 1.37], [0.102, 8.663, 1.408], [4.612, 3.765, 8.179], [1.962, 0.691, 5.583], [0.66, 0.057, 3.122], [6.171, 5.943, 7.978], [4.293, 0.222, 9.277], [0.49, 7.811, 3.801], [6.449, 5.753, 4.717], [3.963, 0.861, 3.991], [2.616, 8.746, 2.504], [5.57, 7.682, 0.563], [9.775, 5.186, 3.869], [9.315, 2.2, 3.053], [8.344, 9.442, 6.552], [7.486, 1.137, 7.664], [1.417, 6.041, 1.643], [2.126, 4.969, 4.236], [5.297, 8.493, 3.156], [6.723, 4.526, 1.305], [8.407, 1.454, 5.288]], "Si": [[3.76, 8.024, 3.454], [1.162, 3.606, 8.687], [8.993, 8.107, 1.355], [7.92, 1.923, 3.851], [0.403, 1.651, 3.04], [8.589, 0.617, 6.63], [6.136, 4.371, 7.952], [7.41, 0.591, 1.402], [0.327, 9.859, 7.977], [9.67, 2.79, 0.418], [9.59, 6.796, 3.862], [3.457, 10.022, 8.032], [2.317, 2.65, 0.968], [8.542, 8.09, 9.029], [6.459, 8.992, 0.217], [6.153, 4.189, 4.976], [1.005, 8.916, 2.727], [3.664, 5.381, 4.778], [10.012, 5.61, 7.482], [4.262, 7.869, 6.307], [9.359, 8.098, 6.386], [6.773, 3.274, 0.274], [3.44, 0.031, 5.291], [2.415, 5.268, 2.571], [4.578, 1.082, 0.166], [1.34, 1.348, 6.948], [4.069, 3.891, 9.775]]}}, "structure_relaxed_by_dft": {"cubic_cell_side_angstrom": 10.424, "positions_angstrom": {"Mg": [[8.358, 4.841, 2.479], [3.874, 2.67, 6.698], [0.494, 4.265, 5.188], [6.279, 9.856, 7.399], [7.13, 6.649, 6.426], [8.631, 2.788, 8.087], [5.24, 5.932, 1.436], [6.922, 7.628, 3.915], [0.153, 5.773, 0.224], [3.201, 2.676, 3.754], [5.063, 7.115, 9.109], [5.273, 10.411, 2.914], [2.023, 6.761, 7.281]], "N": [[2.951, 3.744, 2.05], [5.157, 2.685, 0.064], [3.827, 6.269, 3.166], [8.913, 7.027, 7.708], [8.019, 2.043, 0.592], [5.802, 0.101, 0.824], [1.842, 0.141, 8.188], [3.696, 6.281, 6.162], [3.667, 8.304, 7.894], [8.5, 7.016, 2.523], [0.783, 5.339, 8.705], [1.746, 2.982, 7.133], [10.248, 2.739, 9.307], [8.624, 7.425, 5.083], [2.474, 3.297, 9.82], [6.932, 8.679, 9.022], [3.457, 8.748, 5.01], [7.062, 0.799, 3.034], [4.293, 0.422, 6.742], [7.938, 9.393, 1.068], [10.148, 0.839, 7.147], [4.476, 3.841, 4.907]], "O": [[3.181, 1.233, 1.057], [5.87, 8.183, 6.164], [0.436, 8.652, 6.82], [8.991, 7.192, 10.357], [9.251, 4.28, 6.97], [6.607, 3.765, 6.514], [4.405, 5.4, 10.147], [0.504, 6.083, 6.219], [9.711, 9.273, 9.06], [1.213, 2.565, 4.029], [9.522, 4.279, 1.003], [7.141, 3.772, 9.116], [7.202, 3.404, 3.966], [0.692, 2.119, 1.371], [0.113, 8.646, 1.396], [4.618, 3.754, 8.169], [1.971, 0.698, 5.579], [0.65, 0.055, 3.112], [6.161, 5.947, 7.961], [4.275, 0.2, 9.297], [0.496, 7.808, 3.799], [6.438, 5.761, 4.706], [3.971, 0.874, 3.993], [2.622, 8.748, 2.487], [5.553, 7.68, 0.563], [9.764, 5.175, 3.871], [9.303, 2.188, 3.035], [8.346, 9.44, 6.554], [7.475, 1.141, 7.66], [1.399, 6.034, 1.651], [2.124, 4.956, 4.247], [5.302, 8.489, 3.151], [6.717, 4.524, 1.31], [8.405, 1.468, 5.291]], "Si": [[3.76, 8.023, 3.446], [1.163, 3.606, 8.683], [8.992, 8.099, 1.351], [7.914, 1.922, 3.849], [0.401, 1.652, 3.035], [8.587, 0.622, 6.626], [6.139, 4.372, 7.942], [7.41, 0.583, 1.409], [0.327, 9.861, 7.978], [9.657, 2.791, 0.413], [9.588, 6.79, 3.859], [3.453, 10.014, 8.037], [2.319, 2.654, 0.971], [8.534, 8.078, 9.021], [6.453, 8.983, 0.215], [6.152, 4.193, 4.969], [1.01, 8.91, 2.719], [3.664, 5.382, 4.78], [10.008, 5.61, 7.482], [4.254, 7.866, 6.304], [9.364, 8.089, 6.381], [6.773, 3.269, 0.278], [3.447, 0.032, 5.288], [2.404, 5.263, 2.578], [4.574, 1.076, 0.174], [1.342, 1.354, 6.946], [4.074, 3.878, 9.769]]}}, "run_times": ["melt and quench on the learned potential PET-MAD-S 1.6, 6 runs (96 to 103 atoms): 3,435 to 3,932 s each on 4 vCPUs (Intel Xeon).", "r²SCAN+rVV10 relaxation in VASP, 6 runs (96 to 103 atoms): 126 to 499 s each on 16 vCPUs (AMD EPYC, Intel Xeon).", "r²SCAN response to a field in VASP, 4 runs (101 to 103 atoms): 539 to 1,012 s each on 16 vCPUs (AMD EPYC, Intel Xeon).", "r²SCAN+rVV10 force constants in VASP, 4 runs (101 to 103 atoms): 379 to 668 s each on 16 vCPUs (AMD EPYC, Intel Xeon).", "r²SCAN+rVV10 elastic constants in VASP, 6 runs (96 to 103 atoms): 522 to 880 s each on 16 vCPUs (AMD EPYC, Intel Xeon).", "HSE06 levels in VASP, 4 runs (101 to 103 atoms): 118 to 176 s each on 16 vCPUs (AMD EPYC, Intel Xeon).", "r²SCAN optical spectrum in VASP, 4 runs (101 to 103 atoms): 291 to 701 s each on 16 vCPUs (AMD EPYC, Intel Xeon)."]}